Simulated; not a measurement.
{"formula": "NdScO3", "space_group": "Pnma", "property": "a lanthanide's 4f levels, the gap with them, and whether a valence holds", "method": {"name": "r²SCAN+U on the 4f shell, starting from the crystal as relaxed in r²SCAN", "program": "our DFT code", "settings": {"U": 5, "valence": 3}, "run_in": "r²SCAN+U, with Nd³⁺ and U = 5 eV", "in_general": "The crystal is recalculated, unmoved, with U on the 4f electrons, their spins usually parallel, without spin–orbit coupling or multiplets. Gaps are mostly too narrow: at U = 5 eV, EuO gets 0.3 eV in its measured cell, against 0.9 measured (Steeneken, arXiv:1203.6771), and less if relaxed without U. Trivalent ions' 4f levels lie 1.5 to 2.5 eV too low against anions' states, which widens Ce³⁺'s gaps. Our DFT code or VASP gives the states and their weights on the 4f shell, and our own scripts steer the shell to its valence and read the levels from those weights.", "caveats": ["Against an anion's states this method often puts a trivalent ion's 4f levels 1.5 to 2.5 eV too low, as measured gaps show. So the filled one may really lie above them.", "The U of 5 eV was chosen here among published values, partly by the measured gaps of the lanthanides' sesquioxides, which may have included this crystal.", "Our PAW files hold the 4f electrons of Nd in the core, as those of a trivalent ion, so its 4f moments and levels are left out unless a method treats that shell by name."]}, "notes": ["Which orbitals are filled was chosen by a search in PBEsol+U, which doesn't prove that no filling is lower."], "values": {"band_gap_with_the_4f_electrons_by_r²SCAN+U_in_eV": 4.56, "position_of_the_highest_filled_4f_level_by_r²SCAN+U_in_eV": -2.3, "position_of_the_lowest_empty_4f_level_by_r²SCAN+U_in_eV": 4.7, "whether_the_4f_shell_keeps_its_valence_in_r²SCAN+U": true}, "structure": {"cell": {"a": 5.8, "b": 8.02, "c": 5.579}, "sites": [["Nd", "4c", 0.0562, 0.25, 0.4844], ["Sc", "4a", 0, 0, 0], ["O", "4c", 0.4602, 0.25, 0.6081], ["O", "8d", 0.2002, 0.5572, 0.6991]], "relaxed_in": "r²SCAN", "starting_structure": "a measured one from the Crystallography Open Database"}, "notes_on_the_results": {"notes": ["4f levels: our DFT code calculated the crystal again in r²SCAN+U, with U − J = 5 eV on Nd's 4f electrons, which are in the valence, without spin–orbit coupling and without moving an atom. It started Nd as Nd³⁺, 4f³, with all 4f spins parallel.", "The shell keeps that count. Its empty orbitals take 0.15 electrons more, by mixing with the neighbours' states.", "The highest filled 4f level is centred 2.3 eV below the top of the filled states that are less than half 4f, and the lowest empty one 4.7 eV above that top. Against an anion's states this method often puts a trivalent ion's 4f levels 1.5 to 2.5 eV too low, as measured gaps show. So the filled one may really lie above them.", "Band gap with the 4f electrons: 4.56 eV, from states that are 2% 4f to states that are 61% 4f.", "The spin moment on Nd is 2.90 μB, and the net spin moment 3.00 μB per formula unit. By Hund's rules the free ion has an orbital moment too, which is left out here, and which opposes the spin, for J = 9/2 and gJ = 3.27 μB."]}, "run_times": {"this_calculation": ["Our DFT code, r²SCAN+U ground state and band edges, after a search of 4f occupations in PBEsol+U (20 atoms, 24 k-points, spin-polarised): 87 s on 16 vCPUs (AMD EPYC)."]}}